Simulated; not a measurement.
{"formula": "DyCrO4", "space_group": "I4_122", "property": "electric field gradients and quadrupole couplings", "method": {"name": "r²SCAN+U (U = 1 eV on Cr)", "program": "our DFT code", "known_error": "In our tests on 74 crystals, none a known magnet or with a U, 83 quadrupole couplings lay typically 10% from the measured ones, but small ones can be far off, and in four salts with nearly degenerate d orbitals Fe's Mössbauer splittings were mostly 1.6 to 3 times too large."}, "notes": ["The gradients are for atoms at rest. Vzz is the tensor's principal value of largest size. A coupling is the size of eQVzz/h, for the isotope's tabulated quadrupole moment Q (Stone, IAEA, INDC(NDS)-0833, 2021).", "The gradients are those of the magnetic state, whose order, uneven filling of the orbitals or slight distortion can give a site a gradient or an asymmetry that the structure's symmetry forbids. Where it makes a site's atoms differ, the largest is given. An NQR line leaves out the hyperfine field of that order, which would split it.", "Any hyperfine field from the 4f moments of Dy is left out.", "The remaining notes are on the crystal's structure and ground state.", "Dy is calculated as trivalent, with its 4f electrons held in the core, so their moment and levels are left out. Its PAW file is pslibrary's, regenerated with an added f projector that was set by agreement with VASP.", "r²SCAN+U can choose the wrong magnetic order, or give one to a crystal that really has none.", "With a U, an order of the d orbitals can distort a crystal far more than it really does."], "caution": "Some of these results are doubtful; see the notes after them.", "values": {"sites": {"Dy": {"Vzz_1e21_V_per_m2": null}, "Cr": {"Vzz_1e21_V_per_m2": 10.6, "asymmetry": 0.26, "isotope": "53Cr", "quadrupole_coupling_size_MHz": 38.3, "highest_NQR_line_MHz": 19.4}, "O": {"Vzz_1e21_V_per_m2": -4.26, "asymmetry": 0.97, "Vzz_axis": "at 86° to its shortest bond (to Cr)", "isotope": "17O", "quadrupole_coupling_size_MHz": 2.63, "highest_NQR_line_MHz": 0.701}}}, "structure": {"cell": {"a": 7.106, "c": 6.232}, "sites": [["Dy", "4a", 0, 0, 0], ["Cr", "4b", 0, 0, 0.5], ["O", "16g", 0.005, 0.6829, 0.9243]], "relaxed_in": "r²SCAN+U (U = 1 eV on Cr)", "starting_structure": "a measured one from the Crystallography Open Database"}, "ground_state": {"method": "r²SCAN+U", "program": "our DFT code", "energy_above_hull_meV_per_atom": 0, "magnetic_order_without_4f_moments": "ferromagnetic"}, "notes_on_the_results": {"notes": ["In 10²¹ V/m², Vzz comes out as +5.37 (asymmetry 0.65) at Dy. That isn't given as a value, since the 4f electrons are frozen as a round shell, which leaves out their own gradient.", "By Löwdin's projections, O's p orbital along the axis of Vzz holds 1.71 electrons, and the two across it 1.57 each on average. These counts move charge from anions to cations, so they compare only between sites with like neighbours, and to about 0.03 electron. In our tests an imbalance of under 0.2 electron followed the gradient poorly.", "Where the asymmetry is near 1, Vzz's sign and axis say little.", "The remaining notes are on the crystal's structure and ground state.", "The crystal's structure is within 0.1 Å of space group I4_1/amd.", "The crystal's relaxation began in space group Imma with 12 atoms in the primitive cell, and didn't keep that symmetry.", "The electrons with a U may settle in several states, and this is the lowest that a search found in this cell.", "In our tests on oxides of tetravalent or pentavalent Cr, so narrow a gap in r²SCAN with a U was typically a quarter of HSE06's. So it may be several times too narrow, though the only one that we could set against measurement was too wide."]}, "run_times": {"this_property": ["Our DFT code, r²SCAN+U single point with electric field gradients (12 atoms, 256 k-points, spin-polarised): 64 s on 4 vCPUs (AMD EPYC).", "Our DFT code, r²SCAN+U single point (12 atoms, 256 k-points, spin-polarised): 75 s on 4 vCPUs (AMD EPYC).", "Together these used 9.3 vCPU-minutes."]}}